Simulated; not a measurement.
{"series": "Ions by the loss of Br from FeBrₙ, in the gas", "what_changes": "the number of Br ligands, n", "about": "These values are gathered from the members' own records, and the series may have further members that aren't given here. A pair of members is compared in the methods that have both. The methods disagree on it if two put it in opposite orders, each by more than any stated margin, and it's otherwise too close to tell if one is within that margin. Signs are counted likewise. A percentage is null where the mean size is within the margin. Agreement between methods doesn't show that they're right.", "quantities": [{"quantity": "the threshold at 0 K of dissociative attachment, with the electron on what is lost, in eV", "methods_and_checks": ["A threshold is the least energy that an electron has to bring for the parts at rest, with no barrier or resonance calculated, and a negative one means that the step gives out energy. Single points in PySCF, in a triple-zeta basis with diffuse functions (quadruple zeta for CCSD(T)), on ωB97X-D3(BJ) structures, with a shared spin–orbit shift and, unless the value is vertical, zero-point energy. A member may never have been made. Each ion has the lowest form that any start reached. Other isomers weren't searched for, and may lie lower. Thresholds of attachment aren't checked against measurements."], "members": [{"member": "e⁻ + FeBr → Fe + Br⁻", "note": "The methods disagree on the spin of FeBr: the quartet is lower in ωB97M-V, by up to 0.17 eV. The relaxed FeBr is taken as the sextet in every method.", "ωB97M-V": -0.58, "PBE0-D3(BJ)": -0.16, "r²SCAN-D4": -0.01, "B2GP-PLYP-D3(BJ)": -0.43, "CCSD(T)": -0.43}, {"member": "e⁻ + FeBr2 → FeBr + Br⁻", "note": "The methods disagree on the spin of FeBr: the quartet is lower in ωB97M-V, by up to 0.17 eV. The relaxed FeBr is taken as the sextet in every method.", "ωB97M-V": 0.89, "PBE0-D3(BJ)": 0.79, "r²SCAN-D4": 0.82, "B2GP-PLYP-D3(BJ)": 0.79, "CCSD(T)": 0.81}], "agreement": {"margin": 0.05, "all methods": {"on_each_member's_sign": {"agree": 1, "disagree": 0, "too_close_to_tell": 1}, "on_each_pair's_order": {"agree": 1, "disagree": 0}}, "PBE0-D3(BJ) against ωB97M-V": {"on_each_member's_sign": {"agree": 2, "disagree": 0}, "on_each_pair's_order": {"agree": 1, "disagree": 0}, "mean_difference": 0.16, "mean_absolute_difference_as_percent_of_the_mean_size": 35.4, "mean_absolute_difference_in_changes_between_members_as_percent_of_their_mean_size": 35.4}, "r²SCAN-D4 against ωB97M-V": {"on_each_member's_sign": {"agree": 1, "disagree": 0, "too_close_to_tell": 1}, "on_each_pair's_order": {"agree": 1, "disagree": 0}, "mean_difference": 0.25, "mean_absolute_difference_as_percent_of_the_mean_size": 43.5, "mean_absolute_difference_in_changes_between_members_as_percent_of_their_mean_size": 43.5}, "B2GP-PLYP-D3(BJ) against ωB97M-V": {"on_each_member's_sign": {"agree": 2, "disagree": 0}, "on_each_pair's_order": {"agree": 1, "disagree": 0}, "mean_difference": 0.025, "mean_absolute_difference_as_percent_of_the_mean_size": 17.0, "mean_absolute_difference_in_changes_between_members_as_percent_of_their_mean_size": 17.0}, "CCSD(T) against ωB97M-V": {"on_each_member's_sign": {"agree": 2, "disagree": 0}, "on_each_pair's_order": {"agree": 1, "disagree": 0}, "mean_difference": 0.035, "mean_absolute_difference_as_percent_of_the_mean_size": 15.6, "mean_absolute_difference_in_changes_between_members_as_percent_of_their_mean_size": 15.6}}}, {"quantity": "the threshold at 0 K of dissociative ionisation, in eV", "methods_and_checks": ["A threshold is the least energy that an electron has to bring for the parts at rest, with no barrier or resonance calculated, and a negative one means that the step gives out energy. Single points in PySCF, in a triple-zeta basis with diffuse functions (quadruple zeta for CCSD(T)), on ωB97X-D3(BJ) structures, with a shared spin–orbit shift and, unless the value is vertical, zero-point energy. A member may never have been made. Each ion has the lowest form that any start reached. Other isomers weren't searched for, and may lie lower. The check that follows covers only the members that are marked as within it. On 16 measured thresholds of dissociative ionisation (of halomethanes, three hydrides and three carbonyls), ωB97M-V is off by a mean of 0.25 eV (2.1%), which passes the limit of 3% that was set beforehand, as do its trends."], "members": [{"member": "e⁻ + FeBr → Fe⁺ + Br + 2 e⁻", "note": "The methods disagree on the spin of FeBr: the quartet is lower in ωB97M-V, by up to 0.17 eV. The relaxed FeBr is taken as the sextet in every method. The methods disagree on the spin of Fe⁺: the quartet is lower in ωB97M-V, by up to 0.13 eV. The relaxed Fe⁺ is taken as the sextet in every method. Its own record has more doubts.", "ωB97M-V": 10.72, "PBE0-D3(BJ)": 10.76, "r²SCAN-D4": 11.05, "B2GP-PLYP-D3(BJ)": 10.6, "CCSD(T)": 10.7}, {"member": "e⁻ + FeBr2 → FeBr⁺ + Br + 2 e⁻", "ωB97M-V": 11.83, "PBE0-D3(BJ)": 11.88, "r²SCAN-D4": 11.98, "B2GP-PLYP-D3(BJ)": 11.89, "CCSD(T)": 11.96}], "agreement": {"margin": 0.05, "all methods": {"on_each_member's_sign": {"agree": 2, "disagree": 0}, "on_each_pair's_order": {"agree": 1, "disagree": 0}}, "PBE0-D3(BJ) against ωB97M-V": {"on_each_member's_sign": {"agree": 2, "disagree": 0}, "on_each_pair's_order": {"agree": 1, "disagree": 0}, "mean_difference": 0.045, "mean_absolute_difference_as_percent_of_the_mean_size": 0.4, "mean_absolute_difference_in_changes_between_members_as_percent_of_their_mean_size": 0.9}, "r²SCAN-D4 against ωB97M-V": {"on_each_member's_sign": {"agree": 2, "disagree": 0}, "on_each_pair's_order": {"agree": 1, "disagree": 0}, "mean_difference": 0.24, "mean_absolute_difference_as_percent_of_the_mean_size": 2.1, "mean_absolute_difference_in_changes_between_members_as_percent_of_their_mean_size": 16.2}, "B2GP-PLYP-D3(BJ) against ωB97M-V": {"on_each_member's_sign": {"agree": 2, "disagree": 0}, "on_each_pair's_order": {"agree": 1, "disagree": 0}, "mean_difference": -0.03, "mean_absolute_difference_as_percent_of_the_mean_size": 0.8, "mean_absolute_difference_in_changes_between_members_as_percent_of_their_mean_size": 16.2}, "CCSD(T) against ωB97M-V": {"on_each_member's_sign": {"agree": 2, "disagree": 0}, "on_each_pair's_order": {"agree": 1, "disagree": 0}, "mean_difference": 0.055, "mean_absolute_difference_as_percent_of_the_mean_size": 0.7, "mean_absolute_difference_in_changes_between_members_as_percent_of_their_mean_size": 13.5}}}, {"quantity": "the threshold at 0 K of dissociative attachment, with the electron on what remains, in eV", "methods_and_checks": ["A threshold is the least energy that an electron has to bring for the parts at rest, with no barrier or resonance calculated, and a negative one means that the step gives out energy. Single points in PySCF, in a triple-zeta basis with diffuse functions (quadruple zeta for CCSD(T)), on ωB97X-D3(BJ) structures, with a shared spin–orbit shift and, unless the value is vertical, zero-point energy. A member may never have been made. Each ion has the lowest form that any start reached. Other isomers weren't searched for, and may lie lower. Thresholds of attachment aren't checked against measurements."], "members": [{"member": "e⁻ + FeBr → Fe⁻ + Br", "note": "The methods disagree on the spin of FeBr: the quartet is lower in ωB97M-V, by up to 0.17 eV. The relaxed FeBr is taken as the sextet in every method. ωB97M-V is 0.36 eV from CCSD(T) for this value, so the main value is unsure. Its own record has more doubts.", "ωB97M-V": 2.55, "PBE0-D3(BJ)": 2.87, "r²SCAN-D4": 2.85, "B2GP-PLYP-D3(BJ)": 2.74, "CCSD(T)": 2.9}, {"member": "e⁻ + FeBr2 → FeBr⁻ + Br", "ωB97M-V": 2.3, "PBE0-D3(BJ)": 2.47, "r²SCAN-D4": 2.42, "B2GP-PLYP-D3(BJ)": 2.47, "CCSD(T)": 2.36}], "agreement": {"margin": 0.05, "all methods": {"on_each_member's_sign": {"agree": 2, "disagree": 0}, "on_each_pair's_order": {"agree": 1, "disagree": 0}}, "PBE0-D3(BJ) against ωB97M-V": {"on_each_member's_sign": {"agree": 2, "disagree": 0}, "on_each_pair's_order": {"agree": 1, "disagree": 0}, "mean_difference": 0.245, "mean_absolute_difference_as_percent_of_the_mean_size": 10.1, "mean_absolute_difference_in_changes_between_members_as_percent_of_their_mean_size": 60.0}, "r²SCAN-D4 against ωB97M-V": {"on_each_member's_sign": {"agree": 2, "disagree": 0}, "on_each_pair's_order": {"agree": 1, "disagree": 0}, "mean_difference": 0.21, "mean_absolute_difference_as_percent_of_the_mean_size": 8.7, "mean_absolute_difference_in_changes_between_members_as_percent_of_their_mean_size": 72.0}, "B2GP-PLYP-D3(BJ) against ωB97M-V": {"on_each_member's_sign": {"agree": 2, "disagree": 0}, "on_each_pair's_order": {"agree": 1, "disagree": 0}, "mean_difference": 0.18, "mean_absolute_difference_as_percent_of_the_mean_size": 7.4, "mean_absolute_difference_in_changes_between_members_as_percent_of_their_mean_size": 8.0}, "CCSD(T) against ωB97M-V": {"on_each_member's_sign": {"agree": 2, "disagree": 0}, "on_each_pair's_order": {"agree": 1, "disagree": 0}, "mean_difference": 0.205, "mean_absolute_difference_as_percent_of_the_mean_size": 8.5, "mean_absolute_difference_in_changes_between_members_as_percent_of_their_mean_size": 116.0}}}]}